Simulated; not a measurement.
{"formula": "Na4OI2", "space_group": "I4/mmm", "property": "Seebeck coefficient against doping and temperature", "of": {"carriers": "holes"}, "method": {"name": "Boltzmann equation at a constant relaxation time, on r²SCAN's bands with spin–orbit coupling", "program": "The DFT code and BoltzTraP2 26.3.1", "known_error": "In our only tests with gaps over 1 eV in r²SCAN, on three oxides and TiCoSb, whose gaps reach 2.2 eV, it fell short of all 14 measured coefficients, typically by a third."}, "notes": ["BoltzTraP2 interpolated the bands from 65 k-points that symmetry leaves distinct, and misses further points near the edges by about 1 meV.", "Each mass is that of one parabolic band with as many holes and the same conductivity or Seebeck coefficient.", "The values without an axis are for grains of all orientations side by side.", "While one sign of carrier conducts, the coefficient depends on how the relaxation time changes with energy, and not on its length. The second set of values has scattering in proportion to the density of states, which in doped crystals missed measurements by more, nearly always falling short, and sometimes had the wrong sign.", "Doping only moves the Fermi level in the static crystal's bands, which is crude at 10²¹ per cm³. Phonon drag and polarons are left out, and whether the crystal can be so doped or so heated isn't calculated.", "The remaining notes are on the crystal's structure and ground state.", "The gap in r²SCAN is typically 20 to 30% too narrow, by our tests."], "caution": "Some of these results are doubtful; see the notes after them.", "structure": {"cell": {"a": 4.642, "c": 15.936}, "sites": [["Na", "4c", 0, 0.5, 0], ["Na", "4e", 0, 0, 0.142], ["O", "2a", 0, 0, 0], ["I", "4e", 0, 0, 0.348]], "relaxed_in": "r²SCAN", "starting_structure": "a measured one from the Crystallography Open Database"}, "values": {"net_doping_per_cm3": [1e+18, 1e+19, 1e+20, 1e+21], "seebeck_coefficient_microvolt_per_K": {"300 K": [729, 531, 338, 170], "600 K": [837, 639, 441, 248], "900 K": [873, 675, 477, 279]}, "seebeck_coefficient_with_scattering_by_density_of_states_microvolt_per_K": {"300 K": [607, 410, 220, 82], "600 K": [745, 547, 351, 168], "900 K": [812, 613, 416, 223]}, "seebeck_coefficient_by_axis_microvolt_per_K": {"a": {"300 K": [735, 537, 344, 173], "600 K": [837, 638, 441, 247], "900 K": [872, 673, 475, 277]}, "c": {"300 K": [664, 466, 272, 126], "600 K": [842, 644, 448, 269], "900 K": [894, 695, 497, 302]}}, "conductivity_over_relaxation_time_1e18_per_ohm_m_s": {"300 K": [0.0043, 0.043, 0.42, 3.6], "600 K": [0.0029, 0.029, 0.29, 2.7], "900 K": [0.0022, 0.022, 0.21, 2.1]}, "conductivity_over_relaxation_time_by_axis_1e18_per_ohm_m_s": {"a": {"300 K": [0.0059, 0.059, 0.57, 5.1], "600 K": [0.004, 0.04, 0.4, 3.8], "900 K": [0.003, 0.03, 0.3, 2.9]}, "c": {"300 K": [0.0011, 0.011, 0.098, 0.57], "600 K": [0.00055, 0.0055, 0.054, 0.49], "900 K": [0.00044, 0.0044, 0.044, 0.43]}}, "fermi_level_below_the_valence_band_top_eV": {"300 K": [-0.15, -0.09, -0.03, 0.05], "600 K": [-0.37, -0.26, -0.14, -0.01], "900 K": [-0.62, -0.45, -0.27, -0.08]}, "conductivity_mass_in_electron_masses": {"300 K": [6.6, 6.6, 6.8, 7.8], "600 K": [9.8, 9.8, 9.9, 10], "900 K": [13, 13, 13, 14]}, "seebeck_mass_in_electron_masses": {"300 K": [6.2, 6.2, 6.4, 7.4], "600 K": [7.2, 7.2, 7.2, 7.2], "900 K": [6.3, 6.3, 6.3, 6.2]}, "highest_power_factor_over_relaxation_time_1e10_W_per_m_K2_s": {"300 K": 10, "600 K": 17, "900 K": 16}, "doping_at_that_power_factor_per_cm3": {"300 K": 1e+21, "600 K": 1e+21, "900 K": 1e+21}, "seebeck_coefficient_at_that_power_factor_microvolt_per_K": {"300 K": 170, "600 K": 248, "900 K": 279}, "gap_of_these_bands_eV": 2.98}, "ground_state": {"method": "r²SCAN", "program": "dft", "energy_above_hull_meV_per_atom": 0, "magnetic_order": "none"}, "notes_on_the_results": {"notes": ["The holes are so heavy that they may hop rather than move in bands, which the calculation assumes.", "The bands have a gap of 2.98 eV, against a gap of 3.01 eV without spin–orbit coupling.", "Within 0.3 eV of their top, the valence bands have maxima at Γ (one valley), at Γ (one valley, 0.04 eV lower) and at a point near k = (0.27, 0, 0.99) (4 valleys, 0.19 eV lower). Here k is in the reciprocal axes of the conventional cell. Valleys with a barrier of under 15 meV between them count as one.", "The highest power factor is sought among the dopings of 10¹⁷ to 10²¹ per cm³ that give the coefficient the carriers' own sign, and leave the Fermi level within 0.5 eV of the gap. At 300, 600 and 900 K it is still rising at one of those limits."]}, "run_times": {"this_property": ["r²SCAN+SOC single point with band energies, 2 runs (7 atoms, 75 k-points): 9 s (bands at 40 k-points) and 10 s (bands at 30 k-points) on 16 vCPUs (AMD EPYC).", "r²SCAN+SOC single point with band energies (7 atoms, 75 k-points, bands at 19 k-points): 13 s on 4 vCPUs (AMD EPYC).", "BoltzTraP2, band interpolation and Boltzmann transport (7 atoms, 5 bands, 65 irreducible k-points): 4 s on 4 vCPUs (Intel Xeon).", "BoltzTraP2, band interpolation and search for valleys (7 atoms, 5 bands, 65 irreducible k-points): 2 s on 4 vCPUs (Intel Xeon).", "Together these used 6.3 vCPU-minutes."]}}